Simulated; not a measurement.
{"formula": "CsBa2Zn2F9", "space_group": "R3m", "property": "orbital make-up of the electronic states", "method": {"name": "r²SCAN, with Löwdin's projections of the states", "program": "our DFT code", "known_error": "In our tests on 61 crystals, our DFT code and VASP agreed within 0.05 eV on a centre and 1 point on a share nine times in ten, but another choice of orbitals often changes a share by 10 to 60% of itself, and typically moves a centre by 0.1 eV, or by 0.3 for an early metal's d and 0.7 for a metal's p."}, "notes": ["Our DFT code projects the states on free atoms' orbitals, made orthogonal by Löwdin's method, and our own script averages over energy, so counts and shares are approximate.", "A shell's centre is the mean energy of the middle 80% of its filled states, over all its element's atoms, and its marks are the means around their 10% and 90% points. Its count includes its share of the bonds, so a formally empty shell has one too.", "What a shell has below the lowest energy that is counted, as in the 2s bands of N, O and F, is left out, so its count can be short.", "In our tests against measurement (in arXiv:1505.05245 and arXiv:2007.11150), r²SCAN put the d states of Zn and Cd 1.6 to 3.2 eV too high.", "The shares of the highest filled and the lowest empty state are means over any states that are degenerate with them. Those within 0.3 eV can differ, since a flatter band nearby can outweigh that state.", "The empty d shell of Ba is projected on for the shares, and not for the counts.", "The empty d shell of Cs isn't projected on, so the other atoms' shares take in part of that weight.", "The d shell of Ba is wide enough to take in part of the neighbours' states, so its weight in the filled states can be too high.", "These states are calculated without spin–orbit coupling, which would split Ba 5p and Cs 5p.", "The remaining notes are on the crystal's structure and ground state.", "The gap of a halide in r²SCAN is typically 25 to 35% too narrow, by our tests."], "caution": "Some of these results are doubtful; see the notes after them.", "values": {"filled_shells": {"Cs 5p": {"electrons_per_atom": 5.9, "centre_eV": -4.76, "lower_mark_eV": -5.3, "upper_mark_eV": -2.1}, "Ba 5p": {"electrons_per_atom": 6.0, "centre_eV": -9.71, "lower_mark_eV": -10.0, "upper_mark_eV": -8.9}, "Zn 3d": {"electrons_per_atom": 10.0, "centre_eV": -2.96, "lower_mark_eV": -4.3, "upper_mark_eV": -0.7}, "F 2p": {"electrons_per_atom": 5.8, "centre_eV": -2.1, "lower_mark_eV": -4.2, "upper_mark_eV": -0.8}}, "shares_within_0.3_eV_of_the_valence_band_top_percent": {"F 2p": 62, "Zn 3d": 36, "the rest": 2}, "shares_within_0.3_eV_of_the_conduction_band_bottom_percent": {"F 2p": 7, "Ba 5d": 3, "the rest": 90}, "shares_of_the_highest_filled_state_percent": {"F 2p": 63, "Zn 3d": 36, "the rest": 1}, "shares_of_the_lowest_empty_state_percent": {"F 2p": 6, "Ba 5d": 3, "the rest": 92}}, "structure": {"cell": {"a": 5.901, "c": 21.1}, "sites": [["Cs", "3a", 0, 0, 0], ["Ba", "3a", 0, 0, 0.2162], ["Ba", "3a", 0, 0, 0.4242], ["Zn", "3a", 0, 0, 0.6111], ["Zn", "3a", 0, 0, 0.8245], ["F", "9b", 0.1592, 0.8408, 0.5455], ["F", "9b", 0.1615, 0.8385, 0.32], ["F", "9b", 0.1689, 0.8311, 0.7804]], "relaxed_in": "r²SCAN", "starting_structure": "a calculated one from the Materials Project"}, "ground_state": {"method": "r²SCAN", "program": "our DFT code", "energy_above_hull_meV_per_atom": 15, "magnetic_order": "none"}, "notes_on_the_results": {"notes": ["Energies are from the valence-band top, and states are counted down to −12 eV, or −17 for Cs 5p, Ba 5p and Zn 3d. A shell may have gaps between its marks, so its centre is a mean and needn't be a level. Weight in a distant band can pull a mark far out, and the centre too.", "The highest energy at which Cs 5p holds most of the states is −4.92 eV, with no empty range between that and the next filled states. The highest energy at which Ba 5p holds most of the states is −9.37 eV, and the next band begins 3.90 eV above that.", "The rest of the states lies in shells that aren't named, such as most elements' outer s, or in no orbital, as between the atoms. At the conduction-band bottom it is so large that the named shells are a poor description. Most metals' empty p shells aren't projected on, so their neighbours' counts and shares take in part of that weight."]}, "run_times": {"this_property": ["Our DFT code, r²SCAN single point with density of states, 2 runs (14 atoms, 5×5×5 k-mesh, 11×11×11 k-mesh for the density of states): 44 s each on 16 vCPUs (Intel Xeon).", "Of these, the runs added for the analysis of the shells (methods run: r²SCAN) used 12 vCPU-minutes.", "Of these, the runs added for the analysis of the band edges (methods run: r²SCAN) used 12 vCPU-minutes.", "A calculation may also rest on runs that weren't added for it."]}}